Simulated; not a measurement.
{"material": "amorphous Sn₇₉Ge₁₆Ga₅ oxide", "family": "amorphous oxide semiconductors", "design": {"base": "Sn", "second": "Ga", "second_percent": 5, "third": "Ge", "third_percent": 16, "fourth": null, "fourth_percent": 0}, "nominal_atomic_percent": {"Ga": 1.68, "Ge": 5.38, "O": 66.39, "Sn": 26.55}, "method": "One cell of this glass, which learned potentials quenched from the melt and DFT then relaxed. One cell's values scatter about the glass's. Springs kept the hot anions from pairing. So fast a quench leaves more disorder than a real glass has, and the composition may really crystallise or unmix. VASP then calculated the cells in r²SCAN+rVV10 at one k-point, without spin. A cell counts as relaxed if no force is over 0.15 eV/Å. A learned potential proposes how the ions follow a strain or a field, and directions in which it slides are pinned. That can leave one cell's modulus a fifth too high. The moduli are Voigt's averages, an upper bound. Neighbours are counted within 1.32 times the cation's usual distance to its three nearest anions, and their means are over the cations. The mean bond length averages each kind of bond's median. The formation energy is from the elements' crystals and molecules, whose runs had their own cutoff and k-meshes, with no correction. The electrons' responses are plain r²SCAN's. ε∞ is from our DFT code, by perturbation theory on a 3×3×3 mesh, with the cells as VASP had relaxed them. The ions' part of κ is VASP's, with Born charges from a finite field at one k-point. The spectrum is VASP's, of independent electrons on a 3×3×3 mesh, with the empty bands raised by HSE06's shift. Tauc's line is fitted where α is 30,000 to 200,000 per cm, and no gap is given where it ends well below the cells' lowest transitions. The index is at 633 nm, from our DFT code's ε∞, with that spectrum's dispersion.", "check_against_measurements": {"summary": "Against measurements on dense films and bulk glasses of oxides and oxynitrides, this method's mean error, and its root-mean-square error in a change, were: density 1% low and 5% (45 cases); Young's modulus 18% low and 21% (29 cases); index 1% high and 3% (34 cases); dielectric constant κ 3% low and 37% (76 cases); Tauc gap 13% low and 23% (31 cases, and 1 with no value). Over amorphous materials of all sorts, they were 1% high and 2% for 50 bond lengths, and 1% high and 13% for 53 coordination numbers. No formation energy or thermal conductivity was compared. Those cases had ε∞ from VASP's finite field at one k-point, so the index and κ with our DFT code's ε∞ haven't been compared with measurements.", "properties": {"density": {"bar": "met", "least_change_taken_as_resolved": "12%"}, "Young's modulus": {"bar": "missed, with an error in a change of 21% (23% among films), against a bar of 11% and 64% for predicting no change", "least_change_taken_as_resolved": "26%"}, "refractive index": {"bar": "missed, with an error in a change of 4.1% among films, against a bar of 3.5% and 19% for predicting no change", "least_change_taken_as_resolved": "7%"}, "dielectric constant κ": {"bar": "missed, with an error in a change of 37% (45% among films), against a bar of 15% and 90% for predicting no change", "least_change_taken_as_resolved": "57%"}, "mean bond length": {"bar": "missed, with an error in a change of 2.7% among films, against a bar of 2% and 22% for predicting no change", "least_change_taken_as_resolved": "4%"}, "mean coordination number": {"bar": "missed, with an error in a change of 13% (15% among films), against a bar of 10% and 69% for predicting no change", "least_change_taken_as_resolved": "17%"}}}, "atoms_in_the_cell": {"Ga": 2, "Ge": 5, "O": 65, "Sn": 26}, "density_g_per_cm3": 6.148, "youngs_modulus_gpa": 128.06, "mean_coordination": 5.606, "mean_bond_length_angstrom": 2.032, "formation_energy_ev_per_atom": -1.722, "static_dielectric_constant": 13.486, "refractive_index": 2.088, "tauc_gap_ev": 2.353, "bulk_modulus_gpa": 108.123, "shear_modulus_gpa": 49.156, "electronic_dielectric_constant": 4.128, "hse06_gap_between_levels_at_gamma_ev": 2.048, "failures": [], "structure_from_the_learned_potential": {"cubic_cell_side_angstrom": 10.799, "positions_angstrom": {"Ga": [[1.077, 9.569, 8.96], [9.549, 9.481, 0.976]], "Ge": [[1.968, 1.629, 8.185], [8.706, 5.473, 1.655], [5.775, 9.633, 5.86], [8.515, 9.622, 9.095], [9.306, 6.587, 8.621]], "O": [[10.269, 0.118, 1.95], [5.822, 0.843, 0.811], [7.542, 6.194, 0.635], [2.664, 2.706, 3.859], [4.305, 5.32, 10.72], [5.818, 8.816, 7.475], [8.071, 8.031, 8.467], [2.132, 4.679, 2.066], [4.083, 6.794, 8.046], [0.292, 2.414, 2.98], [5.682, 9.358, 2.149], [4.453, 10.759, 6.928], [0.136, 3.273, 6.093], [9.906, 6.961, 10.198], [1.167, 9.545, 7.054], [8.848, 8.14, 5.043], [5.998, 3.015, 5.726], [3.255, 8.222, 5.618], [2.289, 1.413, 6.482], [7.128, 10.716, 5.616], [6.165, 5.93, 6.353], [8.766, 1.237, 0.012], [10.396, 0.609, 5.573], [6.403, 3.37, 0.061], [1.64, 5.413, 10.168], [6.142, 8.126, 4.816], [2.311, 0.174, 9.04], [10.17, 7.283, 7.197], [1.606, 5.758, 7.123], [7.776, 5.621, 8.513], [3.647, 6.359, 3.987], [8.618, 8.388, 2.237], [4.544, 10.051, 4.613], [1.798, 8.066, 9.671], [2.816, 7.135, 1.049], [3.092, 9.255, 2.502], [5.181, 1.662, 9.086], [8.307, 5.95, 3.37], [0.301, 8.987, 4.182], [7.751, 2.047, 2.759], [9.241, 10.392, 7.554], [5.257, 1.717, 3.616], [5.378, 6.916, 2.201], [1.909, 0.222, 4.305], [10.155, 4.848, 8.321], [7.943, 9.33, 0.025], [5.192, 4.23, 2.893], [0.401, 8.573, 1.525], [0.234, 2.048, 8.472], [5.579, 4.413, 8.355], [2.577, 3.092, 8.973], [3.603, 4.379, 6.038], [0.274, 6.17, 4.536], [8.411, 2.565, 5.716], [2.389, 0.682, 1.545], [8.615, 5.182, 6.011], [0.549, 2.736, 0.38], [3.911, 2.77, 0.862], [7.073, 10.749, 8.908], [10.382, 6.105, 1.846], [4.135, 9.605, 10.309], [8.91, 3.866, 1.142], [5.654, 7.608, 10.071], [8.085, 2.588, 8.267], [10.214, 9.722, 9.838]], "Sn": [[7.519, 6.64, 5.08], [7.125, 1.745, 9.901], [4.38, 3.403, 4.587], [10.034, 7.424, 3.412], [6.79, 7.971, 1.099], [3.174, 6.288, 6.126], [3.861, 5.579, 1.978], [7.163, 4.069, 7.096], [4.529, 3.541, 9.803], [3.613, 7.15, 9.98], [7.064, 1.619, 4.625], [10.688, 5.341, 6.265], [2.802, 10.165, 5.882], [9.55, 1.691, 7.065], [1.015, 2.001, 4.842], [0.647, 3.892, 9.52], [4.473, 8.199, 3.582], [5.85, 2.576, 1.84], [9.615, 2.068, 1.603], [0.843, 6.906, 0.397], [10.198, 9.263, 6.07], [2.062, 2.742, 1.81], [1.24, 10.088, 2.656], [5.062, 10.412, 8.774], [4.231, 10.508, 1.308], [6.148, 6.823, 8.26]]}}, "structure_relaxed_by_dft": {"cubic_cell_side_angstrom": 10.773, "positions_angstrom": {"Ga": [[1.08, 9.548, 8.944], [9.531, 9.453, 0.959]], "Ge": [[1.977, 1.629, 8.157], [8.686, 5.449, 1.624], [5.767, 9.616, 5.854], [8.479, 9.614, 9.073], [9.282, 6.575, 8.603]], "O": [[10.235, 0.114, 1.953], [5.799, 0.844, 0.801], [7.522, 6.181, 0.61], [2.658, 2.698, 3.849], [4.288, 5.323, 10.707], [5.784, 8.798, 7.471], [8.05, 8.019, 8.432], [2.113, 4.679, 2.069], [4.077, 6.775, 8.046], [0.276, 2.411, 2.974], [5.677, 9.34, 2.152], [4.452, 10.757, 6.906], [0.151, 3.264, 6.091], [9.886, 6.953, 10.179], [1.163, 9.532, 7.04], [8.821, 8.112, 5.031], [6.015, 3.018, 5.703], [3.238, 8.205, 5.635], [2.295, 1.418, 6.452], [7.13, 10.687, 5.595], [6.132, 5.929, 6.333], [8.746, 1.236, 10.758], [10.381, 0.59, 5.549], [6.383, 3.377, 0.065], [1.622, 5.377, 10.15], [6.137, 8.11, 4.8], [2.351, 0.168, 9.006], [10.157, 7.276, 7.178], [1.603, 5.744, 7.12], [7.743, 5.61, 8.506], [3.637, 6.345, 4.001], [8.599, 8.356, 2.232], [4.53, 10.026, 4.599], [1.799, 8.039, 9.649], [2.81, 7.122, 1.065], [3.08, 9.211, 2.504], [5.141, 1.679, 9.065], [8.269, 5.904, 3.347], [0.306, 8.953, 4.174], [7.739, 2.055, 2.73], [9.212, 10.374, 7.534], [5.247, 1.692, 3.607], [5.381, 6.891, 2.219], [1.905, 0.218, 4.286], [10.116, 4.83, 8.301], [7.907, 9.314, 0.024], [5.178, 4.218, 2.906], [0.412, 8.552, 1.508], [0.233, 2.014, 8.449], [5.549, 4.398, 8.328], [2.559, 3.099, 8.95], [3.591, 4.346, 6.046], [0.282, 6.143, 4.52], [8.436, 2.542, 5.645], [2.386, 0.677, 1.543], [8.586, 5.168, 6.0], [0.55, 2.697, 0.373], [3.894, 2.779, 0.87], [7.031, 10.733, 8.88], [10.361, 6.082, 1.842], [4.115, 9.564, 10.298], [8.926, 3.853, 1.076], [5.656, 7.598, 10.063], [8.055, 2.584, 8.223], [10.191, 9.708, 9.815]], "Sn": [[7.493, 6.612, 5.049], [7.1, 1.76, 9.863], [4.37, 3.376, 4.594], [10.014, 7.396, 3.4], [6.777, 7.951, 1.106], [3.182, 6.265, 6.132], [3.849, 5.567, 1.991], [7.135, 4.082, 7.091], [4.499, 3.553, 9.78], [3.626, 7.168, 9.979], [7.063, 1.609, 4.598], [10.667, 5.324, 6.252], [2.797, 10.147, 5.866], [9.524, 1.678, 7.035], [1.006, 1.993, 4.827], [0.625, 3.865, 9.497], [4.467, 8.179, 3.585], [5.832, 2.576, 1.836], [9.588, 2.052, 1.587], [0.849, 6.876, 0.401], [10.172, 9.229, 6.061], [2.046, 2.741, 1.809], [1.236, 10.055, 2.648], [5.014, 10.416, 8.763], [4.222, 10.479, 1.325], [6.141, 6.839, 8.241]]}}, "run_times": ["r²SCAN response to a field in our DFT code, 4 runs (98 to 99 atoms): 27 to 29 s each on one H100."]}